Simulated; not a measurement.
{"formula": "RbTlPtF6", "space_group": "P312", "property": "band gap", "method": {"name": "HSE06, without phonons or spin–orbit coupling, but for the values that name the coupling", "program": "dft", "known_error": "We have no test on such crystals, and in our tests on nine compounds of Pd, Pt or Ir without moments, none an oxide, fluoride or chloride, HSE06 missed the measured gap by 0.3 eV on average, either way."}, "notes": ["If this gap lies between the filled and the empty d levels of Pt, excitations within that shell can absorb light far below it.", "HSE06's band edges were sought on its k-mesh, at points where the ground state's bands lie at or near their edges, and where its own levels pointed to a narrower gap. So a place that symmetry doesn't fix is usually taken from those bands, and is only rough.", "The change that spin–orbit coupling makes to the gap is from HSE06 made self-consistent with it.", "In our tests on five halides of Tl or Pb, HSE06's gap with the coupling was 0.4 to 1.0 eV narrower than the measured one.", "Coordinates of k are in the reciprocal axes of the conventional cell."], "values": {"band_gap_eV": 4.13, "gap_type": "indirect, but nearly direct", "valence_top_at": "near k = (0.33, 0.33, 0.03)", "conduction_bottom_at": "L", "least_direct_gap_eV": 4.15, "least_direct_gap_at": "L", "band_gap_with_spin_orbit_eV": 4.04, "gap_type_with_spin_orbit": "indirect", "least_direct_gap_with_spin_orbit_eV": 4.13}, "structure": {"cell": {"a": 6.442, "c": 5.208}, "sites": [["Rb", "1a", 0, 0, 0], ["Tl", "1d", "1/3", "2/3", 0.5], ["Pt", "1f", "2/3", "1/3", 0.5], ["F", "6l", 0.4154, 0.0865, 0.7125]], "relaxed_in": "r²SCAN", "starting_structure": "a calculated one from the Alexandria database"}, "ground_state": {"method": "r²SCAN", "program": "dft", "energy_above_hull_meV_per_atom": 71, "band_gap_eV": 2.82, "band_gap_with_spin_orbit_eV": 2.65, "magnetic_order": "none"}, "run_times": {"this_property": ["HSE06 single point with band energies, 2 runs (9 atoms): 20 s (24 k-points, bands at 3 k-points) and 47 s (80 k-points, bands at 5 k-points) on 16 vCPUs.", "HSE06+SOC single point with band energies (9 atoms, 24 k-points, bands at 3 k-points): 1.7 min on 16 vCPUs (Intel Xeon).", "Together these used 45 vCPU-minutes."]}}